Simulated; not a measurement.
{"formula": "VNi14Ga", "space_group": "P4/mmm", "property": "relaxed structure and formation energy", "method": {"name": "r²SCAN", "program": "dft", "known_error": "On magnetic metals in our tests, it missed measured formation enthalpies by 0.08 eV per atom and volumes by 2% on average. Its competing phases and elements may have used any of our builds. Put on one zero, their energies agreed within 0.13 meV per atom in nine of ten, but about one magnetic run in fifty ended in another state."}, "notes": ["A learned potential took the relaxation's first steps, and DFT finished it. No distortion of lower symmetry was looked for, except any that an order of spins or orbitals brings, so the crystal may be unstable against one.", "The hull is built from a list of measured and predicted phases of these elements, in the same method. Most of those were relaxed by a learned potential and then loosely by DFT, which in a few left the potential's cell as it was.", "In our tests the cohesive energies of 22 transition metals missed by 0.4 eV per atom on average, and a compound carries its elements' errors in proportion.", "The states at the Fermi level are averaged over about 0.1 eV.", "A label such as Ni1 counts that element's sites, in the structure's order.", "The formation energy is relative to bcc V, ferromagnetic fcc Ni and α-Ga.", "Our list of phases has no other structure of this formula, so none was compared.", "r²SCAN can give a metal moments that are too large, or that the real one lacks, and can choose the wrong order."], "structure": {"cell": {"a": 4.962, "c": 6.991}, "sites": [["V", "1a", 0, 0, 0], ["Ni", "1b", 0, 0, 0.5], ["Ni", "1d", 0.5, 0.5, 0.5], ["Ni", "2e", 0, 0.5, 0.5], ["Ni", "2f", 0, 0.5, 0], ["Ni", "8r", 0.2484, 0.2484, 0.2528], ["Ga", "1c", 0.5, 0.5, 0]], "relaxed_in": "r²SCAN", "before_relaxation": {"source": "a calculated one from the Alexandria database", "space_group": "P4/mmm", "cell": {"a": 5.024, "c": 7.039}, "sites": [["V", "1a", 0, 0, 0], ["Ni", "1b", 0, 0, 0.5], ["Ni", "1d", 0.5, 0.5, 0.5], ["Ni", "2e", 0, 0.5, 0.5], ["Ni", "2f", 0, 0.5, 0], ["Ni", "8r", 0.248, 0.248, 0.2519], ["Ga", "1c", 0.5, 0.5, 0]]}}, "values": {"formation_energy_eV_per_atom": -0.099, "energy_above_hull_meV_per_atom": 40, "cohesive_energy_eV_per_atom": 4.64, "band_gap_eV": 0.0, "states_at_fermi_level_per_eV_per_atom": 1.07, "unenhanced_sommerfeld_coefficient_mJ_per_K2_per_mol_of_atoms": 2.52, "density_g_per_cm3": 9.09, "volume_Å3_per_atom": 10.76, "magnetic_order": "ferrimagnetic", "kind_of_order_is_decided_in_this_method": true, "net_moment_μB_per_formula_unit": 6.5, "dimensions_of_bonding": 3, "is_polar": false, "nearest_neighbours_Å": {"Ni–Ni": 2.45, "Ni–Ga": 2.48, "V–Ni": 2.48}, "neighbours": {"V": "12 Ni at 2.48 Å [cuboctahedron]", "Ni1, Ni2 and Ni3": "12 Ni at 2.45 to 2.48 Å [cuboctahedron]", "Ni4": "2 V at 2.48 Å, 2 Ga at 2.48 Å and 8 Ni at 2.49 Å [cuboctahedron]", "Ni5": "10 Ni at 2.45 to 2.50 Å, 1 V at 2.48 Å and 1 Ga at 2.50 Å [cuboctahedron]", "Ga": "12 Ni (4 at 2.48 and 8 at 2.50 Å) [cuboctahedron]"}, "shortest_distances_of_other_pairs_Å": {"V–Ga": 3.51}, "lowest_mixture_of_other_formulas": [{"formula": "VNi6Ga", "space_group": "P4/mmm", "share_of_atoms": 0.5, "formation_energy_eV_per_atom": -0.279, "structure_is_from": "the Materials Project"}, {"formula": "Ni", "share_of_atoms": 0.5}], "energy_above_that_mixture_meV_per_atom": 40}, "notes_on_the_results": {"notes": ["The relaxed crystal is itself among the listed phases, one from Alexandria."]}, "run_times": {"relaxation_and_ground_state": ["The learned potential PET-OMat, first guess at the structure, which DFT may not use (16 atoms): 11 s on 4 vCPUs (AMD EPYC).", "r²SCAN single point (16 atoms, 64 k-points, spin-polarised): 2.6 min on 4 vCPUs (Intel Xeon).", "r²SCAN relaxation (16 atoms, 216 k-points, spin-polarised, 5 steps): 26 s on 16 vCPUs (Intel Xeon).", "r²SCAN single point, 25 runs (16 atoms, 256 k-points, light settings): from 28 s to 3.8 min (spin-polarised) on 4 vCPUs (Intel Xeon), summing to 36 min.", "r²SCAN single point, 54 runs (16 atoms, spin-polarised): from 10 s to 4.5 min (both of those: 256 k-points, light settings) on 16 vCPUs, summing to 44 min.", "r²SCAN single point with band energies (16 atoms, 1,210 k-points, bands at 144 k-points, spin-polarised): 1.9 min on 16 vCPUs (Intel Xeon).", "Together these used 15 vCPU-hours."]}}